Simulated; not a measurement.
{"formula": "Mg3NiCl8", "space_group": "R-3m", "property": "refractive index and optical absorption", "method": {"name": "r²SCAN+U+rVV10 by independent particles, moved to HSE06's gap, without excitons, local fields, phonons or spin–orbit coupling", "program": "dft", "known_error": "We have no test on magnets, and in our tests on 54 other crystals with direct gaps over 1.2 eV, it missed the refractive index measured below the gap by 3% on average."}, "notes": ["In a magnet one shift for all transitions is crude, and those within an ion's own shell, which colour many such crystals, are missing. Local fields would lower the index and the absorption most for light polarised perpendicular to its layers. In our tests on four layered semiconductors, that index less the one within the layers was 0.2 to 0.6 too high, so a large birefringence may be half the real one, and a small one many times too small or of the wrong sign.", "The onsets share the error of HSE06's gap. In our tests on 44 magnetic insulators of 3d metals, HSE06 missed the measured gap, mostly an edge of absorption, by 0.7 eV on average, and was usually too wide.", "The remaining notes are on the crystal's structure and ground state.", "In our tests on five chlorides and bromides, the gap in r²SCAN with a U was up to 1.5 eV too narrow.", "r²SCAN+U+rVV10 can choose the wrong magnetic order, or give one to a crystal that really has none."], "caution": "Some of these results are doubtful; see the notes after them.", "structure": {"cell": {"a": 7.163, "c": 17.475}, "sites": [["Mg", "9d", 0.5, 0, 0.5], ["Ni", "3b", 0, 0, 0.5], ["Cl", "6c", 0, 0, 0.2452], ["Cl", "18h", 0.1625, 0.8375, 0.5777]], "relaxed_in": "r²SCAN+U+rVV10 (U = 2.4 eV on Ni)", "starting_structure": "a calculated one from the Alexandria database"}, "values": {"refractive_index_at_long_wavelengths": 1.74, "electronic_permittivity": 3.04, "refractive_index_at_589_nm": 1.77, "refractive_index_at_589_nm_by_polarisation": {"across c": 1.78, "along c": 1.74}, "birefringence_at_long_wavelengths": 0.034, "birefringence_at_589_nm": 0.037, "abbe_number": 45, "onset_of_direct_absorption_at_1_per_μm_eV": 4.68, "onset_above_band_gap_eV": 0.26, "onset_of_direct_absorption_at_10_per_μm_eV": 5.2, "direct_absorption_at_589_nm_per_μm": 0, "efficiency_of_an_ideal_solar_cell_0.5_μm_thick_by_direct_absorption_percent": 0.0}, "ground_state": {"method": "r²SCAN+U+rVV10", "program": "dft", "energy_above_hull_meV_per_atom": 6, "magnetic_order": "antiferromagnetic"}, "notes_on_the_results": {"notes": ["Every transition is moved up by 1.07 eV, which makes the least direct gap 4.51 eV, as in HSE06. The band gap in HSE06 is 4.42 eV, and without phonons nothing is absorbed between the two.", "The transition across r²SCAN+U+rVV10's least direct gap is forbidden or nearly so: its Kane energy 2|p|²/m is under 0.01 eV. No transition at that point up to 3.0 eV higher has a mean Kane energy of 1 eV.", "Some polarisation reaches 1 per μm at 4.59 eV, and at 4.74 eV all of them do, a spread of 0.15 eV. By axis, it is first reached at 4.64 eV across c and 4.72 eV along c. In between, the strongest absorption falls back to 1.5 per μm, at 4.69 eV.", "Up to 12 eV, the mean ε₂, smoothed by 0.1 eV, has peaks of 0.66 at 5.2 eV, 0.68 at 6.3 eV and 6.0 at 11.2 eV.", "The order of its spins splits polarisations that the given structure makes alike, so the spread of the onsets is unsure, and the birefringence may owe something to that order.", "The remaining notes are on the crystal's structure and ground state.", "The crystal's relaxation began in space group C2/m with 12 atoms in the primitive cell, and ended within 0.03 Å of the higher symmetry of space group R-3m."]}, "run_times": {"this_property": ["HSE06 single point with band energies (24 atoms, 12 k-points, bands at 9 k-points, spin-polarised): 41 s on 16 vCPUs (AMD EPYC).", "r²SCAN+U+rVV10 single point with independent-particle optics (24 atoms, 72 k-points, 212 bands, k·p interpolation between the k-points, spin-polarised): 1.7 min on 16 vCPUs (AMD EPYC).", "r²SCAN+U+rVV10 single point with independent-particle optics (24 atoms, 72 k-points, 1 k-point for the optics, 55 empty bands, spin-polarised): 41 s on 16 vCPUs (Intel Xeon).", "Together these used 49 vCPU-minutes."]}}